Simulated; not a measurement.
{"formula": "Mg2Co5GaB2", "space_group": "P4/mbm", "property": "electric field gradients and quadrupole couplings", "method": {"name": "r²SCAN", "program": "dft", "known_error": "In our tests on 74 crystals, 83 quadrupole couplings of various elements lay typically 10% from the measured ones, and within 25% four times in five, though small ones can be far off."}, "notes": ["The gradients are for atoms at rest. Vzz is the tensor's principal value of largest size. A coupling is the size of eQVzz/h, for the isotope's tabulated quadrupole moment Q (Stone, IAEA, INDC(NDS)-0833, 2021). A site's number counts its element's sites in the structure's order.", "At Mg, Co1, Co2 and B, a coarser mesh of k-points may change the gradient by up to a quarter, or by 0.04 × 10²¹ V/m² where it is small.", "The remaining notes are on the crystal's structure and ground state.", "r²SCAN puts the magnetic metals Cr, Fe and Co too low in energy beside many of their compounds, so one that has been made can seem unstable, most of all where that element is among its competing phases."], "caution": "Some of these results are doubtful; see the notes after them.", "structure": {"cell": {"a": 8.737, "c": 2.762}, "sites": [["Mg", "4g", 0.1765, 0.6765, 0], ["Co", "2c", 0, 0.5, 0.5], ["Co", "8j", 0.0691, 0.2207, 0.5], ["Ga", "2a", 0, 0, 0], ["B", "4g", 0.3774, 0.8774, 0]], "relaxed_in": "r²SCAN", "starting_structure": "a calculated one from the Alexandria database"}, "values": {"sites": {"Mg": {"Vzz_1e21_V_per_m2": -0.47, "asymmetry": 0.84, "isotope": "25Mg", "quadrupole_coupling_size_MHz": 2.28, "highest_NQR_line_MHz": 0.618}, "Co1": {"Vzz_1e21_V_per_m2": 2.94, "asymmetry": 0.03, "isotope": "59Co", "quadrupole_coupling_size_MHz": 29.9, "highest_NQR_line_MHz": 6.4}, "Co2": {"Vzz_1e21_V_per_m2": -1.47, "asymmetry": 0.77, "isotope": "59Co", "quadrupole_coupling_size_MHz": 14.9, "highest_NQR_line_MHz": 2.99}, "Ga": {"Vzz_1e21_V_per_m2": 3.72, "asymmetry": 0.0, "Vzz_axis": "along c", "isotope": "69Ga", "quadrupole_coupling_size_MHz": 15.4, "highest_NQR_line_MHz": 7.7}, "B": {"Vzz_1e21_V_per_m2": 0.26, "asymmetry": 0.08, "isotope": "11B", "quadrupole_coupling_size_MHz": 0.253, "highest_NQR_line_MHz": 0.127}}}, "ground_state": {"method": "r²SCAN", "program": "dft", "energy_above_hull_meV_per_atom": 16, "magnetic_order": "none"}, "notes_on_the_results": {"notes": ["By Löwdin's projections, Ga's p orbital along the axis of Vzz holds 0.79 electrons, and the two across it 1.00 each on average. These counts move charge from anions to cations, so they compare only between sites with like neighbours, and to about 0.03 electron. In our tests such counts followed large changes of a gradient, but not always those of about 10%.", "Where the asymmetry is near 1, Vzz's sign and axis say little."]}, "run_times": {"this_property": ["r²SCAN single point with electric field gradients (20 atoms, 864 k-points): 14 s on 16 vCPUs (AMD EPYC).", "r²SCAN single point with electric field gradients (20 atoms, 384 k-points): 38 s on 4 vCPUs (Intel Xeon).", "r²SCAN single point (20 atoms, 384 k-points): 34 s on 4 vCPUs (AMD EPYC).", "Together these used 8.5 vCPU-minutes."]}}